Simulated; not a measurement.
{"formula": "Ga4SiO8", "space_group": "C2/m", "property": "point defect", "of": {"defect": "Ga vacancy", "site": ["Ga", "4i", 0.461, 0, 0.2774]}, "method": {"name": "r²SCAN supercell at one k-point, searched from several starting structures in PBEsol, corrected for its size, and set against HSE06's band edges", "program": "VASP 6.6.1, with our DFT code for the band edges and the permittivity, and pydefect 0.10.1 for the correction", "known_error": "This sort of defect wasn't checked systematically, but donors' levels deeper than 0.1 eV were 0.4 eV from measured ones on average, and anion vacancies' 0.6 eV, and localised holes were up to 0.8 eV too deep; formation energies were 0.5 eV off for Schottky and Frenkel pairs, nearly all in halides, and a like calculation of neutral oxygen vacancies was 0.8 eV off."}, "notes": ["At a charge of −1 or above, the vacancy's holes can bond the anions around it in many ways. So further starting structures brought those anions together, or moved one towards the empty site. The most promising new structures, if any, were also relaxed in r²SCAN, and count where it finds them clearly lower. A still lower one isn't ruled out.", "The remaining notes are on the crystal's structure and ground state.", "The gap in r²SCAN is typically 20 to 30% too narrow, by our tests."], "caution": "Some of these results are doubtful; see the notes after them.", "values": {"host_band_gap_eV": 4.59, "stable_charges": null, "transition_levels": [{"charges": "-1/-2", "above_valence_band_eV": null, "below_conduction_band_eV": null}, {"charges": "-2/-3", "above_valence_band_eV": 2.89, "below_conduction_band_eV": 1.7, "kind": "hole localised at the defect"}], "formation_energy_with_fermi_level_at_valence_band_top_eV": {"+3": 2.3, "+2": 2.51, "+1": 3.43, "-1": null, "-2": 7.64, "-3": 10.53}, "formation_energy_with_fermi_level_in_mid_gap_eV": 3.05, "growth_for_these_energies": {"favours_the_defect": "most", "chemical_potentials_from_elements_at_0_K_eV": {"Ga": -3.57}, "in_equilibrium_with": ["the phases into which the crystal would decompose, in its place", "O₂ gas at 1000 K and 1 bar", "solid Ga₂O₃ from the Materials Project"]}, "opposite_growth": {"chemical_potentials_from_elements_at_0_K_eV": {"Ga": -0.18}, "in_equilibrium_with": ["the phases into which the crystal would decompose, in its place", "solid Ga₂O₃ from the Materials Project", "solid GaO from our own calculations"], "adds_to_formation_energy_eV": 3.39}, "unpaired_electrons": {"-2": 1, "-3": 0}, "capture_of_a_carrier": {"charge_before": -2, "captures": "electron", "zero_phonon_line_eV": 1.7, "relaxation_energy_eV": 1.4, "mean_phonon_energy_meV": 75, "huang_rhys_factor": 18.8, "classical_barrier_to_nonradiative_capture_eV": 0.02, "emission_peak_if_radiative_eV": null, "emission_width_at_300_K_eV": null}}, "structure": {"cell": {"a": 12.291, "b": 2.942, "c": 9.311, "beta": 126.2}, "sites": [["Ga", "4i", 0.2435, 0, 0.6434], ["Ga", "4i", 0.461, 0, 0.2774], ["Si", "2a", 0, 0, 0], ["O", "4i", 0.1156, 0, 0.7031], ["O", "4i", 0.1523, 0, 0.2066], ["O", "4i", 0.3544, 0, 0.5367], ["O", "4i", 0.4447, 0, 0.0681]], "relaxed_in": "r²SCAN", "starting_structure": "a calculated one from the Alexandria database"}, "ground_state": {"method": "r²SCAN", "program": "our DFT code", "energy_above_hull_meV_per_atom": 65, "magnetic_order": "none"}, "notes_on_the_results": {"notes": ["Charges from +3 to −3 were calculated, in a supercell of 78 atoms whose images lie 9.6 Å apart. There, at one mean-value k-point, away from Γ, VASP relaxed 42 defect structures with PBEsol, and then, with r²SCAN, the best at each charge that the defect held. A relaxation stops, often at its first step in the second functional, once it is predicted to gain under 4 meV more in the first or 8 meV in the second, and that gain is counted. One that runs out of steps may have up to 50 meV left. The size correction (after Kumagai and Oba) uses a static permittivity of 8.8 to 12.5 by axis. Of two sites it is on the one that is lowest at a charge of −3, by 1.66 eV in PBEsol. Its other charges were started only there, and on another site its levels may differ.", "Aligned by the mean electrostatic potential, HSE06's valence-band top lies 0.88 eV below r²SCAN's, and its conduction-band bottom 0.33 eV above r²SCAN's, whose gap is 3.38 eV with the supercell's settings. Unless it is said below, a deep level stays put while those edges move, so its depth changes by that edge's shift.", "The level (−1/−2) isn't given: a further hole may well be held like the one before it, but this method can't show how deeply. At the level (−2/−3) the hole is localised on a single O (one with 2 Si neighbours). Its energy is taken from the orbital that it empties, in the distorted cell with that orbital filled, since r²SCAN would spread it out, and moves with the valence-band top from r²SCAN to HSE06.", "At a charge of −3, one Ga atom nearby moves 1.8 Å, to lie between two empty sites, and then has 6 O at 1.94 to 2.03 Å. At a charge of +1, with two unpaired electrons and 73% of the atoms' spin on two O, one O atom nearby moves 1.7 Å, into the empty site, and then has 1 O at 1.32 Å. At a charge of +2, with one unpaired electron and 69% of the atoms' spin on two O, one O atom nearby moves 1.9 Å, into the empty site, and then has 2 O at 1.43 Å. At a charge of +3, one O atom nearby moves 2.5 Å, into the empty site, and then has 2 O at 1.45 to 1.48 Å, while one other O atom moves 2.0 Å, and 4 atoms have between them formed 3 O–O bonds of 1.41 to 1.48 Å. At a charge of −2 the defect has the localised hole. 81% of its orbital is on one O. The O's 2 bonds to Si, of 1.70 to 1.79 Å, lengthen by between 0.13 and 0.17 Å. Another bond of 2.06 Å, between one O and one Si, shortens by 0.20 Å.", "These energies put the crystal 65 meV per atom above its competing phases of other formulas, so it is taken as level with them, which narrows the chemical potentials' range or fixes them.", "At a charge of −2 the defect can capture an electron from the conduction-band bottom, which frees 1.70 eV. The atoms then move, by 1.5 amu^½ Å in mass-weighted distance, and give 1.40 eV to phonons, so the emission peaks at 0.30 eV. Of that relaxation, 0.56 eV is the correction for the cell's size, mostly for the ions' polarisation beyond it. The motion and its forces are only those within the cell. By the forces that set off that motion, the phonons' mean energy is 75 meV, and so the Huang–Rhys factor is 19. That makes the band 0.76 eV wide at half its height in the cold, and 0.81 eV at 300 K. The two states' parabolas cross 0.02 eV up, which is the classical barrier to capture without light. Any error in HSE06's gap passes into these energies. Stiff modes rule the phonons' mean energy, so the Huang–Rhys factor is a lower bound. By these energies so much of what the capture frees goes to phonons that it would hardly give light, so its peak and width are only for information. In our tests in GaN, this method's emission peaks were 0.15 to 0.9 eV too low.", "These further numbers aren't settled. A state at a charge of −1 isn't counted, since this method can't put a further, loosely held hole on the same footing as the trapped first one. If it is counted, then by r²SCAN's own states, at +3, +2, +1, 0, −1, −2 and −3, without the trapped one, the metastable (−1/−2) lies 0.87 eV above the valence-band top, and (0/−2) lies 1.62 eV above the valence-band top.", "By this method a hole also traps itself in the perfect crystal, by 0.70 eV, so no more than the rest of its depth binds it to the defect. Whether a charge more positive than −1 is stable isn't known, since that turns on an energy that this method can't give.", "These numbers aren't settled, and are only for information. The charges that came out stable are +3, +2, +1, −2 and −3. With the Fermi level at the valence-band top, the formation energy came out at 4.97 eV at a charge of 0 and 7.39 eV or less at −1. A bound isn't a run's energy, but that of the next charge with a weakly bound carrier added. Counted from the valence-band top, the runs put the level (+3/+2) at 0.21 eV, the level (+2/+1) at 0.93 eV and the level (+1/−2) at 1.40 eV.", "O₂ is taken as no richer than at 1000 K and 1 bar, and all else is at 0 K. With the Fermi level less than 1.08 eV below the conduction-band bottom its energy is below zero, so it would form until it had pushed the Fermi level back. No growth is in equilibrium with so unstable a crystal. Its own atoms' chemical potentials are on average 0.07 eV higher than those that are used, and one element's may be many times that, which would shift the formation energies, but not the levels.", "The size correction reaches 2.3 eV, so the energy at a charge of −3 is less sure. Each charge's spin was chosen at a k-point that splits degenerate levels, and in PBEsol unless another came close there, so a higher one may be the true one. Only the nearest neighbours are listed, so longer bonds may be left out. HSE06 often makes so wide a gap too narrow, by a few tenths of an eV or, in the widest, by over 2 eV, so levels may lie further from one edge or both than is given, and one just inside the true gap may be missed. The edges' error also passes into the formation energies of charged states, and of those with a shallow or localised carrier."]}, "run_times": {"this_property": ["Our DFT code, r²SCAN single point (13 atoms, 81 k-points): 6 s on 4 vCPUs (AMD EPYC).", "Our DFT code, HSE06 single point with band energies (13 atoms, 48 k-points, bands at 1 k-point): 34 s on 16 vCPUs (AMD EPYC).", "Our DFT code, r²SCAN single point with band energies (13 atoms, 144 k-points, bands at 4 k-points): 9 s on 4 vCPUs (AMD EPYC).", "Our DFT code, r²SCAN DFPT Γ-point phonons, permittivity and Born charges with their ground state (13 atoms, 81 k-points, further k-points of its own for the field's response): 24 s on 16 vCPUs (AMD EPYC).", "pydefect, finite-size charge corrections, 56 runs: 2 to 3 s each on 4 vCPUs (AMD EPYC), summing to 2.3 min.", "Its runs, timed or not, include those on the perfect crystal, and any on an element, but not those behind its hull of competing phases."]}}